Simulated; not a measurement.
{"formula": "ZnAl4As4Se", "space_group": "R3m", "property": "effective masses", "method": {"name": "r²SCAN without spin–orbit coupling or phonons, as the bare bands' conductivity masses, averaged over each edge's carriers at 300 K", "program": "The DFT code and BoltzTraP2 26.3.1", "known_error": "In our tests against HSE06 with spin–orbit coupling, r²SCAN's mean masses were 8% off for the electrons of 12 semiconductors and 13% off for the holes of nine, which were mostly too light."}, "notes": ["A carrier's mass is the harmonic mean over directions.", "The distance to the next band is the least at one k-point, among the states within 0.1 eV of the edge.", "Spin–orbit coupling splits a degenerate valence top, and can make the holes' density-of-states mass lighter.", "Coordinates of k are in the reciprocal axes of the conventional cell.", "The remaining notes are on the crystal's structure and ground state.", "The gap in r²SCAN is typically 20 to 30% too narrow, by our tests."], "structure": {"cell": {"a": 4.014, "c": 49.143}, "sites": [["Zn", "3a", 0, 0, 0], ["Al", "3a", 0, 0, 0.1985], ["Al", "3a", 0, 0, 0.3984], ["Al", "3a", 0, 0, 0.5984], ["Al", "3a", 0, 0, 0.7984], ["As", "3a", 0, 0, 0.0488], ["As", "3a", 0, 0, 0.2489], ["As", "3a", 0, 0, 0.4487], ["As", "3a", 0, 0, 0.8487], ["Se", "3a", 0, 0, 0.6476]], "relaxed_in": "r²SCAN", "starting_structure": "a calculated one, made by putting other elements into a structure from the Materials Project or the Crystallography Open Database and relaxing it with the learned potential PET-OMat"}, "values": {"electron_mass_mₑ": 0.37, "electron_masses_by_direction_mₑ": {"in the ab plane": 0.32, "along c": 0.49}, "electron_density_of_states_mass_mₑ": 0.86, "effective_density_of_conduction_states_at_300_K_per_cm3": 2e+19, "conduction_bottom_at": "zone-boundary point k = (0, 0.5, 1)", "distance_to_the_next_conduction_band_eV": 0.49, "hole_mass_mₑ": 0.87, "hole_masses_by_direction_mₑ": {"in the ab plane": 0.59, "along c": 14}, "hole_density_of_states_mass_mₑ": 1.8, "effective_density_of_valence_states_at_300_K_per_cm3": 6.1e+19, "valence_top_at": "Γ", "distance_to_the_next_valence_band_eV": 0.0}, "ground_state": {"method": "r²SCAN", "program": "dft", "energy_above_hull_meV_per_atom": 4, "magnetic_order": "none"}, "notes_on_the_results": {"notes": ["Two bands meet at the valence top."]}, "run_times": {"this_property": ["r²SCAN single point with band energies (10 atoms, 49 k-points, bands at 28 k-points): 7 s on 4 vCPUs (AMD EPYC).", "r²SCAN single point with band energies, 5 runs (10 atoms, 49 k-points): from 10 s (bands at 251 k-points) to 36 s (bands at 320 k-points) on 16 vCPUs, summing to 2.1 min.", "BoltzTraP2, band interpolation and Boltzmann transport (10 atoms, 6 bands, 650 irreducible k-points): 8 s on 4 vCPUs (AMD EPYC).", "Together these used 34 vCPU-minutes."]}}